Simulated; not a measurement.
{"formula": "Sr2Bi2O2S3", "space_group": "C2/m", "property": "point defect", "of": {"defect": "Sr vacancy"}, "method": {"name": "r²SCAN supercell at one k-point, searched from several starting structures in PBEsol, corrected for its size, and set against HSE06's band edges", "program": "VASP 6.6.1, with our DFT code for the band edges and the permittivity, and pydefect 0.10.1 for the correction"}, "notes": ["Charges from +4 to −2 were calculated, in a supercell of 54 atoms whose images lie 10.0 Å apart. There, at one mean-value k-point, away from Γ, VASP relaxed 36 defect structures with PBEsol, and then, with r²SCAN, the best at each charge that the defect held. A relaxation stops, often at its first step in the second functional, once it is predicted to gain under 4 meV more in the first or 8 meV in the second, and that gain is counted. One that runs out of steps may have up to 50 meV left. The size correction (after Kumagai and Oba) uses a static permittivity of 12 to 109 by axis.", "The remaining notes are on the crystal's structure and ground state.", "Without spin–orbit coupling, the gap in r²SCAN of a compound of Pb, Bi or Po can be far wider than the real one, as it is in PbTe and Bi₂Te₃.", "With spin–orbit coupling a gap in r²SCAN is usually too narrow, so it needn't be nearer the real one than the gap without."], "caution": "Some of these results are doubtful; see the notes after them.", "values": {"host_band_gap_eV": 2.08, "stable_charges": [4, -2], "transition_levels": [{"charges": "+4/-2", "above_valence_band_eV": 0.66, "below_conduction_band_eV": 1.41}], "formation_energy_with_fermi_level_at_valence_band_top_eV": {"+4": -0.26, "+3": 0.68, "-2": 3.72}, "formation_energy_with_fermi_level_in_mid_gap_eV": 1.64, "growth_for_these_energies": {"favours_the_defect": "most", "chemical_potentials_from_elements_at_0_K_eV": {"Sr": -4.2}, "in_equilibrium_with": ["elemental Bi", "solid Sr₄Bi₆S₁₃ (structure by analogy)", "solid SrSO₄ from the Materials Project"]}, "opposite_growth": {"chemical_potentials_from_elements_at_0_K_eV": {"Sr": -4.15}, "in_equilibrium_with": ["elemental Bi", "solid SrS from the Materials Project", "solid SrSO₄ from the Materials Project"], "adds_to_formation_energy_eV": 0.04}, "capture_of_a_carrier": {"charge_before": 4, "captures": "electron", "zero_phonon_line_eV": 1.14, "relaxation_energy_eV": 0.51, "mean_phonon_energy_meV": 25, "huang_rhys_factor": 20.2, "classical_barrier_to_nonradiative_capture_eV": 0.2, "emission_peak_if_radiative_eV": 0.63, "emission_width_at_300_K_eV": 0.4}}, "structure": {"cell": {"a": 13.143, "b": 3.981, "c": 9.514, "beta": 124.19}, "sites": [["Sr", "4i", 0.0981, 0, 0.3913], ["Bi", "4i", 0.3079, 0, 0.8642], ["O", "4i", 0.313, 0, 0.6509], ["S", "2a", 0, 0, 0], ["S", "4i", 0.3705, 0, 0.2865]], "relaxed_in": "r²SCAN", "starting_structure": "a calculated one, made by putting other elements into a structure from the Materials Project or the Crystallography Open Database and relaxing it with the learned potential PET-OMat"}, "ground_state": {"method": "r²SCAN", "program": "our DFT code", "energy_above_hull_meV_per_atom": 0, "magnetic_order": "none"}, "notes_on_the_results": {"notes": ["Aligned by the mean electrostatic potential, HSE06's valence-band top lies 0.25 eV below r²SCAN's, and its conduction-band bottom 0.04 eV above r²SCAN's, whose gap is 1.78 eV with the supercell's settings. These values leave out spin–orbit coupling, which narrows the ground state's gap by 0.47 eV. Unless it is said below, a deep level stays put while those edges move, so its depth changes by that edge's shift.", "The level (+4/−2) takes more than one electron at once (negative U), and there the charge +3 lies 0.27 eV higher, +2 lies 1.22 eV higher, +1 lies 1.49 eV higher, 0 lies 1.29 eV higher by a hydrogen-like estimate and −1 lies 0.64 eV higher by a hydrogen-like estimate.", "At a charge of −2, its 3 nearest O (at first 2.45 to 2.50 Å away) move about 0.25 Å outwards. At a charge of +4, one S atom nearby moves 3.7 Å, into the empty site, and then has 3 O at 1.55 to 1.59 Å.", "At a charge of +4 the defect can capture an electron from the conduction-band bottom, which frees 1.14 eV. The atoms then move, by 4.5 amu^½ Å in mass-weighted distance, and give 0.51 eV to phonons, so the emission peaks at 0.63 eV. Of that relaxation, 0.15 eV is the correction for the cell's size, mostly for the ions' polarisation beyond it. The motion and its forces are only those within the cell. By the forces that set off that motion, the phonons' mean energy is 25 meV, and so the Huang–Rhys factor is 20. That makes the band 0.27 eV wide at half its height in the cold, and 0.40 eV at 300 K. The two states' parabolas cross 0.20 eV up, which is the classical barrier to capture without light. Any error in HSE06's gap passes into these energies. This capture is at the level (+4/+3), 0.94 eV above the valence-band top and 1.14 eV below the conduction-band bottom. That isn't among the levels above, since the state at a charge of +3 misses being stable by 0.27 eV where it comes nearest. In that state, with one unpaired electron and 82% of the atoms' spin on two Bi and two S, one S atom nearby moves 3.7 Å, into the empty site, and then has 3 O at 1.54 to 1.59 Å. Stiff modes rule the phonons' mean energy, so the Huang–Rhys factor is a lower bound. In our tests in GaN, this method's emission peaks were 0.15 to 0.9 eV too low.", "At a charge of +2 at least one starting structure didn't settle, or rearranged the whole cell, and is left out. At a charge of 0 or above, the vacancy's holes can bond the anions around it in many ways. So further starting structures brought those anions together, or moved one towards the empty site. The most promising new structures, if any, were also relaxed in r²SCAN, and count where it finds them clearly lower. A still lower one isn't ruled out.", "With the Fermi level at the valence-band top, the formation energy is 2.29 eV at a charge of +2 and 3.22 eV at +1. By these runs those charges are never stable.", "O₂ is taken as no richer than at 1000 K and 1 bar, and all else is at 0 K. With the Fermi level less than 0.06 eV above the valence-band top, or less than 0.22 eV below the conduction-band bottom, its energy is below zero, so it would form until it had pushed the Fermi level back.", "At a charge of +4 it has in effect become S on Sr's site beside a vacancy of S. No barrier to that change was calculated, so a plain vacancy may persist, with other levels. Only the nearest neighbours are listed, so longer bonds may be left out."], "on_the_method": {"known_error": "This sort of defect wasn't checked systematically, but donors' levels deeper than 0.1 eV were 0.4 eV from measured ones on average, and anion vacancies' 0.6 eV; formation energies were 0.5 eV off for Schottky and Frenkel pairs, nearly all in halides, and a like calculation of neutral oxygen vacancies was 0.8 eV off."}}, "run_times": {"this_property": ["Our DFT code, r²SCAN single point (9 atoms, 48 k-points): 7 s on 4 vCPUs (AMD EPYC).", "Our DFT code, HSE06 single point with band energies (9 atoms, 54 k-points, bands at 4 k-points): 1.7 min on 16 vCPUs (Intel Xeon).", "Our DFT code, r²SCAN single point with band energies (9 atoms, 108 k-points, bands at 4 k-points): 9 s on 4 vCPUs (Intel Xeon 6975P-C).", "Our DFT code, r²SCAN DFPT Γ-point phonons, permittivity and Born charges with their ground state (9 atoms, 81 k-points, further k-points of its own for the field's response): 54 s on 16 vCPUs (AMD EPYC).", "Our DFT code, r²SCAN DFPT Γ-point phonons with their ground state (9 atoms, 300 k-points): 41 s on 16 vCPUs (AMD EPYC).", "pydefect, finite-size charge corrections, 43 runs: 2 to 4 s each on 4 vCPUs, summing to 1.7 min.", "Its runs, timed or not, include those on the perfect crystal, and any on an element, but not those behind its hull of competing phases."]}}